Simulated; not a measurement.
{"formula": "FePt3", "space_group": "Pm-3m", "property": "a calculation that gave no result", "of": "relaxed structure and ground state", "method": {"name": "rVV10", "program": "VASP 6.6.1", "in_general": "The crystal is relaxed with density functional theory in VASP, a plane-wave PAW code, using rVV10, a nonlocal van der Waals functional, with spin. DFT starts from a learned potential's guess (PET-MAD or PET-OMat) where that lies near the starting structure, and from the starting structure too where the guess goes far. A few collinear magnetic orders are tried wherever a moment survives, and the relaxation keeps the starting symmetry unless such an order lowers it. All this is at 0 K, for perfectly ordered crystals, without zero-point energy, spin–orbit coupling or a Hubbard U. VASP gives the energies, forces and stresses, and our own optimiser moves the atoms and the cell, with the stress corrected for the finite cutoff."}, "notes": ["Its times may leave out other runs that it had begun."], "structure": {"relaxed_in": null, "starting_structure": "a measured one from the Crystallography Open Database", "before_relaxation": {"space_group": "Pm-3m", "cell": {"a": 3.864}, "sites": [["Fe", "1a", 0, 0, 0], ["Pt", "3c", 0, 0.5, 0.5]]}}, "notes_on_the_results": {"notes": ["The electrons settled in another state when the bands were calculated."]}, "run_times": {"this_calculation": ["VASP, rVV10 single point, 11 runs: from 23 s (4 atoms, 5×5×5 k-mesh, spin-polarised, light settings) to 14 min (8 atoms, 384 k-points, spin-polarised) on 16 vCPUs, summing to 45 min.", "VASP, rVV10 single point, 3 runs (16 atoms, 128 k-points, spin-polarised, light settings): 5.4 to 9.8 min each on 32 vCPUs, summing to 21 min.", "The learned potential PET-OMat, finite-difference Hessian to precondition DFT's relaxation, 4 runs: from 10 s (4 atoms) to 14 s (8 atoms) on 4 vCPUs (AMD EPYC), summing to 45 s.", "VASP, rVV10 relaxation, 4 runs (spin-polarised): from 4.3 min (4 atoms, 500 k-points, 3 steps) to 16 min (8 atoms, 192 k-points, 4 steps) on 16 vCPUs, summing to 40 min.", "VASP, rVV10 single point with band energies, 3 runs (8 atoms, 384 k-points, bands at 121 k-points, spin-polarised): 5.1 to 5.4 min each on 16 vCPUs (Intel Xeon), summing to 16 min.", "Together these used 38 vCPU-hours."]}}